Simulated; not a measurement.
{"formula": "YTaO4", "space_group": "P2_1/c", "property": "Seebeck coefficient against doping and temperature", "of": {"carriers": "holes"}, "method": {"name": "Boltzmann equation at a constant relaxation time, on HSE06's bands with spin–orbit coupling, as our own script fitted them to its levels and r²SCAN's", "program": "The DFT code and BoltzTraP2 26.3.1", "known_error": "In our only tests with gaps over 1 eV in r²SCAN, on three oxides and TiCoSb, whose gaps reach 2.2 eV, it fell short of all 14 measured coefficients, typically by a third."}, "notes": ["BoltzTraP2 interpolated the bands from 317 k-points that symmetry leaves distinct, and misses further points near the edges by about 1 meV.", "Each mass is that of one parabolic band with as many holes and the same conductivity or Seebeck coefficient.", "The values without an axis are for grains of all orientations side by side. In so low a symmetry the axes are the conductivity's principal ones, which are found anew at each doping and temperature.", "While one sign of carrier conducts, the coefficient depends on how the relaxation time changes with energy, and not on its length. The second set of values has scattering in proportion to the density of states, which in doped crystals missed measurements by more, nearly always falling short, and sometimes had the wrong sign.", "Doping only moves the Fermi level in the static crystal's bands, which is crude at 10²¹ per cm³. Phonon drag and polarons are left out, and whether the crystal can be so doped or so heated isn't calculated.", "The remaining notes are on the crystal's structure and ground state.", "In a wide-gap oxide of Ti, V, Nb, Ta, Mo or W, the gap in r²SCAN is typically 0 to 15% below the measured edge of absorption, by our tests."], "caution": "Some of these results are doubtful; see the notes after them.", "structure": {"cell": {"a": 5.847, "b": 4.958, "c": 5.769, "beta": 110.11}, "sites": [["Y", "2a", 0, 0, 0], ["Ta", "2d", 0.5, 0, 0.5], ["O", "4e", 0.1766, 0.1584, 0.3821], ["O", "4e", 0.3793, 0.715, 0.6844]], "relaxed_in": "r²SCAN", "starting_structure": "a calculated one from the Alexandria database"}, "values": {"net_doping_per_cm3": [1e+18, 1e+19, 1e+20, 1e+21], "seebeck_coefficient_microvolt_per_K": {"300 K": [644, 446, 252, 89], "600 K": [727, 529, 331, 144], "900 K": [770, 572, 374, 181]}, "seebeck_coefficient_with_scattering_by_density_of_states_microvolt_per_K": {"300 K": [594, 397, 208, 72], "600 K": [688, 490, 295, 119], "900 K": [733, 535, 338, 147]}, "seebeck_coefficient_by_axis_microvolt_per_K": {"best conducting": {"300 K": [650, 452, 258, 92], "600 K": [731, 533, 335, 144], "900 K": [770, 571, 373, 178]}, "second": {"300 K": [646, 448, 255, 91], "600 K": [730, 532, 335, 146], "900 K": [772, 574, 376, 182]}, "third": {"300 K": [621, 422, 227, 61], "600 K": [698, 500, 304, 127], "900 K": [764, 566, 370, 194]}}, "conductivity_over_relaxation_time_1e18_per_ohm_m_s": {"300 K": [0.01, 0.1, 1.0, 10], "600 K": [0.01, 0.1, 1.0, 10], "900 K": [0.0097, 0.097, 0.97, 9.4]}, "conductivity_over_relaxation_time_by_axis_1e18_per_ohm_m_s": {"best conducting": {"300 K": [0.013, 0.13, 1.3, 14], "600 K": [0.014, 0.14, 1.4, 14], "900 K": [0.013, 0.13, 1.3, 13]}, "second": {"300 K": [0.013, 0.13, 1.3, 13], "600 K": [0.013, 0.13, 1.3, 13], "900 K": [0.013, 0.13, 1.3, 12]}, "third": {"300 K": [0.0045, 0.045, 0.43, 3.1], "600 K": [0.0035, 0.035, 0.34, 2.9], "900 K": [0.0031, 0.031, 0.31, 2.8]}}, "fermi_level_below_the_valence_band_top_eV": {"300 K": [-0.13, -0.07, 0.0, 0.11], "600 K": [-0.31, -0.19, -0.07, 0.09], "900 K": [-0.51, -0.33, -0.15, 0.06]}, "conductivity_mass_in_electron_masses": {"300 K": [2.8, 2.8, 2.8, 2.8], "600 K": [2.8, 2.8, 2.8, 2.8], "900 K": [2.9, 2.9, 2.9, 3.0]}, "seebeck_mass_in_electron_masses": {"300 K": [3.2, 3.2, 3.2, 3.1], "600 K": [3.0, 3.0, 3.0, 2.9], "900 K": [2.8, 2.8, 2.8, 2.7]}, "highest_power_factor_over_relaxation_time_1e10_W_per_m_K2_s": {"300 K": 9.0, "600 K": 21, "900 K": 31}, "doping_at_that_power_factor_per_cm3": {"300 K": 5e+20, "600 K": 8e+20, "900 K": 1e+21}, "seebeck_coefficient_at_that_power_factor_microvolt_per_K": {"300 K": 132, "600 K": 158, "900 K": 181}, "gap_of_these_bands_eV": 4.29}, "ground_state": {"method": "r²SCAN", "program": "dft", "energy_above_hull_meV_per_atom": 83, "magnetic_order": "none"}, "notes_on_the_results": {"notes": ["The bands are r²SCAN's, corrected by a fit to HSE06's own levels at 52 k-points. Near the edges the fit misses a point that is left out of it by about 1 meV, on average.", "The bands have a gap of 4.29 eV, against a gap of 3.25 eV in r²SCAN with spin–orbit coupling.", "Within 0.3 eV of their top, the valence bands have maxima at Γ (one valley) and at Γ (one valley, 0.28 eV lower).", "The highest power factor is sought among the dopings of 10¹⁷ to 10²¹ per cm³ that give the coefficient the carriers' own sign, and leave the Fermi level within 0.5 eV of the gap. At 900 K it is still rising at one of those limits.", "The remaining notes are on the crystal's structure and ground state.", "The crystal lies 83 meV per atom above another structure of this formula, a measured one (COD 1535553) in space group P2/c."]}, "run_times": {"this_property": ["r²SCAN+SOC single point with band energies, 4 runs (12 atoms, 60 k-points): from 10 s (bands at 11 k-points) to 35 s (bands at 143 k-points) on 16 vCPUs (Intel Xeon), summing to 1.7 min.", "Gaussian-process model of a hybrid's correction to the bands, 3 runs: 1 to 2 s each on 4 vCPUs (AMD EPYC), summing to 4 s.", "HSE06+SOC single point with band energies, 2 runs (12 atoms, 24 k-points, light settings): 65 s (bands at 18 k-points) and 1.7 min (bands at 23 k-points) on 16 vCPUs (Intel Xeon).", "BoltzTraP2, band interpolation and Boltzmann transport (12 atoms, 10 bands, 317 irreducible k-points): 5 s on 4 vCPUs (AMD EPYC).", "BoltzTraP2, band interpolation and search for valleys (12 atoms, 10 bands, 317 irreducible k-points): 2 s on 4 vCPUs (AMD EPYC).", "Together these used 72 vCPU-minutes."]}}